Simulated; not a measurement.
{"series": "Ions by the loss of NH2 from TaO(NH2)ₙ, in the gas", "what_changes": "the number of NH2 ligands, n", "about": "These values are gathered from the members' own records, and the series may have further members that aren't given here. A pair of members is compared in the methods that have both. The methods disagree on it if two put it in opposite orders, each by more than any stated margin, and it's otherwise too close to tell if one is within that margin. Signs are counted likewise. A percentage is null where the mean size is within the margin. Agreement between methods doesn't show that they're right.", "quantities": [{"quantity": "the threshold at 0 K of dissociative attachment, with the electron on what is lost, in eV", "methods_and_checks": ["A threshold is the least energy that an electron has to bring for the parts at rest, with no barrier or resonance calculated, and a negative one means that the step gives out energy. Single points in PySCF, in a triple-zeta basis with diffuse functions (quadruple zeta for CCSD(T)), on ωB97X-D3(BJ) structures, with a shared spin–orbit shift and, unless the value is vertical, zero-point energy. A member may never have been made. Each ion has the lowest form that any start reached. Other isomers weren't searched for, and may lie lower. Thresholds of attachment aren't checked against measurements."], "members": [{"member": "e⁻ + TaO(NH2) → TaO + NH2⁻", "note": "In ωB97M-V, TaO(NH2) is a mixture of spins (⟨S²⟩ is 0.21, against 0.00 for a pure singlet), and no energy is corrected for that.", "ωB97M-V": 3.37, "PBE0-D3(BJ)": 3.59, "r²SCAN-D4": 3.58, "B2GP-PLYP-D3(BJ)": 3.35, "CCSD(T)": 3.32}, {"member": "e⁻ + TaO(NH2)2 → TaO(NH2) + NH2⁻", "note": "In ωB97M-V, TaO(NH2) is a mixture of spins (⟨S²⟩ is 0.21, against 0.00 for a pure singlet), and no energy is corrected for that.", "ωB97M-V": 3.94, "PBE0-D3(BJ)": 4.07, "r²SCAN-D4": 4.11, "B2GP-PLYP-D3(BJ)": 4.04, "CCSD(T)": 3.78}, {"member": "e⁻ + TaO(NH2)3 → TaO(NH2)2 + NH2⁻", "ωB97M-V": 3.79, "PBE0-D3(BJ)": 3.82, "r²SCAN-D4": 3.77, "B2GP-PLYP-D3(BJ)": 3.83, "CCSD(T)": 3.69}], "agreement": {"margin": 0.05, "all methods": {"on_each_member's_sign": {"agree": 3, "disagree": 0}, "on_each_pair's_order": {"agree": 3, "disagree": 0}}, "PBE0-D3(BJ) against ωB97M-V": {"on_each_member's_sign": {"agree": 3, "disagree": 0}, "on_each_pair's_order": {"agree": 3, "disagree": 0}, "mean_difference": 0.127, "mean_absolute_difference_as_percent_of_the_mean_size": 3.4, "mean_absolute_difference_in_changes_between_members_as_percent_of_their_mean_size": 33.3}, "r²SCAN-D4 against ωB97M-V": {"on_each_member's_sign": {"agree": 3, "disagree": 0}, "on_each_pair's_order": {"agree": 3, "disagree": 0}, "mean_difference": 0.12, "mean_absolute_difference_as_percent_of_the_mean_size": 3.6, "mean_absolute_difference_in_changes_between_members_as_percent_of_their_mean_size": 40.4}, "B2GP-PLYP-D3(BJ) against ωB97M-V": {"on_each_member's_sign": {"agree": 3, "disagree": 0}, "on_each_pair's_order": {"agree": 3, "disagree": 0}, "mean_difference": 0.04, "mean_absolute_difference_as_percent_of_the_mean_size": 1.4, "mean_absolute_difference_in_changes_between_members_as_percent_of_their_mean_size": 21.1}, "CCSD(T) against ωB97M-V": {"on_each_member's_sign": {"agree": 3, "disagree": 0}, "on_each_pair's_order": {"agree": 3, "disagree": 0}, "mean_difference": -0.103, "mean_absolute_difference_as_percent_of_the_mean_size": 2.8, "mean_absolute_difference_in_changes_between_members_as_percent_of_their_mean_size": 19.3}}}, {"quantity": "the threshold at 0 K of dissociative ionisation, in eV", "methods_and_checks": ["A threshold is the least energy that an electron has to bring for the parts at rest, with no barrier or resonance calculated, and a negative one means that the step gives out energy. Single points in PySCF, in a triple-zeta basis with diffuse functions (quadruple zeta for CCSD(T)), on ωB97X-D3(BJ) structures, with a shared spin–orbit shift and, unless the value is vertical, zero-point energy. A member may never have been made. Each ion has the lowest form that any start reached. Other isomers weren't searched for, and may lie lower. The check that follows covers only the members that are marked as within it. On 16 measured thresholds of dissociative ionisation (of halomethanes, three hydrides and three carbonyls), ωB97M-V is off by a mean of 0.25 eV (2.1%), which passes the limit of 3% that was set beforehand, as do its trends."], "members": [{"member": "e⁻ + TaO(NH2) → TaO⁺ + NH2 + 2 e⁻", "note": "In ωB97M-V, TaO(NH2) is a mixture of spins (⟨S²⟩ is 0.21, against 0.00 for a pure singlet), and no energy is corrected for that.", "ωB97M-V": 12.11, "PBE0-D3(BJ)": 11.92, "r²SCAN-D4": 11.89, "B2GP-PLYP-D3(BJ)": 11.88, "CCSD(T)": 12.04}, {"member": "e⁻ + TaO(NH2)2 → TaO(NH2)⁺ + NH2 + 2 e⁻", "ωB97M-V": 11.89, "PBE0-D3(BJ)": 11.73, "r²SCAN-D4": 11.7, "B2GP-PLYP-D3(BJ)": 11.73, "CCSD(T)": 11.78}, {"member": "e⁻ + TaO(NH2)3 → TaO(NH2)2⁺ + NH2 + 2 e⁻", "ωB97M-V": 11.59, "PBE0-D3(BJ)": 11.42, "r²SCAN-D4": 11.37, "B2GP-PLYP-D3(BJ)": 11.48, "CCSD(T)": 11.51}], "agreement": {"margin": 0.05, "all methods": {"on_each_member's_sign": {"agree": 3, "disagree": 0}, "on_each_pair's_order": {"agree": 3, "disagree": 0}}, "PBE0-D3(BJ) against ωB97M-V": {"on_each_member's_sign": {"agree": 3, "disagree": 0}, "on_each_pair's_order": {"agree": 3, "disagree": 0}, "mean_difference": -0.173, "mean_absolute_difference_as_percent_of_the_mean_size": 1.5, "mean_absolute_difference_in_changes_between_members_as_percent_of_their_mean_size": 5.8}, "r²SCAN-D4 against ωB97M-V": {"on_each_member's_sign": {"agree": 3, "disagree": 0}, "on_each_pair's_order": {"agree": 3, "disagree": 0}, "mean_difference": -0.21, "mean_absolute_difference_as_percent_of_the_mean_size": 1.8, "mean_absolute_difference_in_changes_between_members_as_percent_of_their_mean_size": 5.8}, "B2GP-PLYP-D3(BJ) against ωB97M-V": {"on_each_member's_sign": {"agree": 3, "disagree": 0}, "on_each_pair's_order": {"agree": 3, "disagree": 0}, "mean_difference": -0.167, "mean_absolute_difference_as_percent_of_the_mean_size": 1.4, "mean_absolute_difference_in_changes_between_members_as_percent_of_their_mean_size": 23.1}, "CCSD(T) against ωB97M-V": {"on_each_member's_sign": {"agree": 3, "disagree": 0}, "on_each_pair's_order": {"agree": 3, "disagree": 0}, "mean_difference": -0.0867, "mean_absolute_difference_as_percent_of_the_mean_size": 0.7, "mean_absolute_difference_in_changes_between_members_as_percent_of_their_mean_size": 7.7}}}, {"quantity": "the threshold at 0 K of dissociative attachment, with the electron on what remains, in eV", "methods_and_checks": ["A threshold is the least energy that an electron has to bring for the parts at rest, with no barrier or resonance calculated, and a negative one means that the step gives out energy. Single points in PySCF, in a triple-zeta basis with diffuse functions (quadruple zeta for CCSD(T)), on ωB97X-D3(BJ) structures, with a shared spin–orbit shift and, unless the value is vertical, zero-point energy. A member may never have been made. Each ion has the lowest form that any start reached. Other isomers weren't searched for, and may lie lower. Thresholds of attachment aren't checked against measurements."], "members": [{"member": "e⁻ + TaO(NH2) → TaO⁻ + NH2", "note": "In ωB97M-V, TaO(NH2) is a mixture of spins (⟨S²⟩ is 0.21, against 0.00 for a pure singlet), and no energy is corrected for that. Its own record has more doubts.", "ωB97M-V": 3.25, "PBE0-D3(BJ)": 3.17, "r²SCAN-D4": 3.24, "B2GP-PLYP-D3(BJ)": 3.33, "CCSD(T)": 3.18}, {"member": "e⁻ + TaO(NH2)2 → TaO(NH2)⁻ + NH2", "ωB97M-V": 3.61, "PBE0-D3(BJ)": 3.66, "r²SCAN-D4": 3.69, "B2GP-PLYP-D3(BJ)": 3.67, "CCSD(T)": 3.49}, {"member": "e⁻ + TaO(NH2)3 → TaO(NH2)2⁻ + NH2", "ωB97M-V": 3.7, "PBE0-D3(BJ)": 3.7, "r²SCAN-D4": 3.71, "B2GP-PLYP-D3(BJ)": 3.66, "CCSD(T)": 3.5}], "agreement": {"margin": 0.05, "all methods": {"on_each_member's_sign": {"agree": 3, "disagree": 0}, "on_each_pair's_order": {"agree": 2, "disagree": 0, "too_close_to_tell": 1}}, "PBE0-D3(BJ) against ωB97M-V": {"on_each_member's_sign": {"agree": 3, "disagree": 0}, "on_each_pair's_order": {"agree": 2, "disagree": 0, "too_close_to_tell": 1}, "mean_difference": -0.01, "mean_absolute_difference_as_percent_of_the_mean_size": 1.2, "mean_absolute_difference_in_changes_between_members_as_percent_of_their_mean_size": 28.9}, "r²SCAN-D4 against ωB97M-V": {"on_each_member's_sign": {"agree": 3, "disagree": 0}, "on_each_pair's_order": {"agree": 2, "disagree": 0, "too_close_to_tell": 1}, "mean_difference": 0.0267, "mean_absolute_difference_as_percent_of_the_mean_size": 0.9, "mean_absolute_difference_in_changes_between_members_as_percent_of_their_mean_size": 20.0}, "B2GP-PLYP-D3(BJ) against ωB97M-V": {"on_each_member's_sign": {"agree": 3, "disagree": 0}, "on_each_pair's_order": {"agree": 2, "disagree": 0, "too_close_to_tell": 1}, "mean_difference": 0.0333, "mean_absolute_difference_as_percent_of_the_mean_size": 1.7, "mean_absolute_difference_in_changes_between_members_as_percent_of_their_mean_size": 26.7}, "CCSD(T) against ωB97M-V": {"on_each_member's_sign": {"agree": 3, "disagree": 0}, "on_each_pair's_order": {"agree": 2, "disagree": 0, "too_close_to_tell": 1}, "mean_difference": -0.13, "mean_absolute_difference_as_percent_of_the_mean_size": 3.7, "mean_absolute_difference_in_changes_between_members_as_percent_of_their_mean_size": 28.9}}}]}